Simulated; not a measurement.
{"material": "RhSi", "structure_type": "B20", "space_group": "P2_13 (198)", "method": "Plane-wave PAW DFT, on a perfect, fully ordered crystal. r²SCAN, PBEsol and RPBE each relaxed it at 0 K within its space group, and searched its primitive cell for a lower electronic or magnetic state. Each keeps its own lattice. The main method is r²SCAN, whose lattice and moments any further method takes, with no such search. Spin–orbit coupling is left out unless it's named. Each film or square line is a flawless single crystal at 295 K, with the bulk's bands, and with walls that are assumed to scatter every electron diffusely. Grain boundaries, liners, surface states and confinement are left out, so the narrowest widths only show that model's limit. It's solved in the relaxation-time approximation, in which each state takes the transport time of the nearest patch of the Fermi surface in the bulk's full Boltzmann solution for scattering by phonons. A mean is over 192 evenly spread orientations, as for long grains in series.", "lab_check": "This model passed its lab check on elemental metals' films. With diffuse faces the main method differed from 16 measured rises in resistivity of thin single-crystal films, of 6 elemental metals and nearly all from one laboratory, by 39% on average (12 too low), where our limit for passing is 50%, and gave about half of the one magnet's. It differed from 12 less certain values by a factor of 1.5 on average. An earlier study of this model missed a stricter limit on more films. Lines are unchecked. No compound has a firm check.", "conventional_cell_by_method": {"r²SCAN": {"a_A": 4.6829}, "PBEsol": {"a_A": 4.673}, "RPBE": {"a_A": 4.742}}, "primitive_cell_in_r²SCAN": {"vectors_A": [[4.6829, 0.0, 0.0], [0.0, 4.6829, 0.0], [0.0, 0.0, 4.6829]], "fractional_sites": [["Si", 0.158, 0.342, 0.658], ["Si", 0.342, 0.658, 0.158], ["Si", 0.658, 0.158, 0.342], ["Si", 0.842, 0.842, 0.842], ["Rh", 0.8474, 0.6526, 0.3474], ["Rh", 0.6526, 0.3474, 0.8474], ["Rh", 0.3474, 0.8474, 0.6526], ["Rh", 0.1526, 0.1526, 0.1526]]}, "doubts": ["Some of these results are doubtful; see the notes after them."], "largest_difference_from_a_fuller_solution_on_the_Cartesian_axes_at_5_to_20_nm_percent": {"r²SCAN": 0.6, "PBEsol": 0.7, "RPBE": 0.9, "r²SCAN with spin–orbit coupling": 0.7}, "widths_nm": [2, 3, 4, 5, 7, 10, 15, 20, 30, 50], "mean_resistivity_uohm_cm": {"r²SCAN": {"bulk": 64.2, "film": [235.0, 186.0, 159.0, 143.0, 122.0, 106.0, 92.7, 85.7, 78.4, 72.5], "line": [449.0, 326.0, 263.0, 225.0, 181.0, 147.0, 120.0, 106.0, 91.8, 80.4]}, "PBEsol": {"bulk": 63.7, "film": [231.0, 183.0, 157.0, 141.0, 121.0, 105.0, 91.7, 84.7, 77.6, 71.8], "line": [441.0, 320.0, 259.0, 221.0, 178.0, 145.0, 118.0, 104.0, 90.7, 79.6]}, "RPBE": {"bulk": 70.5, "film": [236.0, 188.0, 163.0, 146.0, 127.0, 111.0, 98.0, 91.2, 84.2, 78.5], "line": [437.0, 320.0, 260.0, 224.0, 182.0, 149.0, 124.0, 110.0, 96.9, 86.1]}, "r²SCAN with spin–orbit coupling": {"bulk": 64.8, "film": [239.0, 189.0, 162.0, 145.0, 124.0, 107.0, 93.7, 86.5, 79.1, 73.1], "line": [459.0, 332.0, 268.0, 229.0, 184.0, 149.0, 121.0, 107.0, 92.7, 81.2]}}, "least_and_most_of_the_orientations_tried_in_r²SCAN_uohm_cm": {"film": {"5 nm": [133.0, 149.0], "10 nm": [99.8, 111.0], "20 nm": [81.8, 88.9]}, "line": {"5 nm": [211.0, 232.0], "10 nm": [138.0, 150.0], "20 nm": [101.0, 109.0]}}, "by_top_face_in_r²SCAN_uohm_cm": {"(001), with the current along [100]": {"film": {"5 nm": 146.0, "10 nm": 111.0, "20 nm": 88.9}, "line": {"5 nm": 217.0, "10 nm": 148.0, "20 nm": 108.0}}, "(001), with the current at right angles to [100]": {"film": {"5 nm": 146.0, "10 nm": 111.0, "20 nm": 88.8}, "line": {"5 nm": 218.0, "10 nm": 148.0, "20 nm": 108.0}}, "(110), with the current along [001]": {"film": {"5 nm": 137.0, "10 nm": 105.0, "20 nm": 85.8}, "line": {"5 nm": 219.0, "10 nm": 148.0, "20 nm": 108.0}}, "(110), with the current at right angles to [001]": {"film": {"5 nm": 133.0, "10 nm": 99.8, "20 nm": 81.8}, "line": {"5 nm": 230.0, "10 nm": 149.0, "20 nm": 107.0}}, "(111), with the current along [10-1]": {"film": {"5 nm": 147.0, "10 nm": 107.0, "20 nm": 85.7}, "line": {"5 nm": 232.0, "10 nm": 150.0, "20 nm": 107.0}}, "(111), with the current at right angles to [10-1]": {"film": {"5 nm": 147.0, "10 nm": 107.0, "20 nm": 85.7}, "line": {"5 nm": 225.0, "10 nm": 146.0, "20 nm": 105.0}}}, "mean_resistivity_of_a_10_nm_line": {"range_across_methods_as_percent_of_their_mean": 3.2, "over_copper's_in_the_same_functional": {"r²SCAN": 18.1, "PBEsol": 18.0, "RPBE": 17.2, "r²SCAN with spin–orbit coupling": 18.3}}, "mean_resistivity_of_a_5_nm_line": {"range_across_methods_as_percent_of_their_mean": 3.5, "over_copper's_in_the_same_functional": {"r²SCAN": 15.5, "PBEsol": 15.4, "RPBE": 14.5, "r²SCAN with spin–orbit coupling": 15.8}}, "notes_on_the_results": {"doubts": ["Crystals of this chiral structure can have topological surface states that conduct, which this model lacks, so its narrow films and lines may be far too resistive."]}, "run_times": ["r²SCAN relaxation of the crystal, with a search for lower electronic states, in the DFT code (8 atoms): 59 s on 16 vCPUs (AMD EPYC).", "PBEsol relaxation of the crystal, with a search for lower electronic states, in the DFT code (8 atoms): 27 s on 32 vCPUs (AMD EPYC).", "RPBE relaxation of the crystal, with a search for lower electronic states, in the DFT code (8 atoms): 31 s on 32 vCPUs (AMD EPYC).", "r²SCAN phonons and phonon-limited resistivity, in the DFT code (8 atoms): 894 s on 32 vCPUs (AMD EPYC).", "PBEsol phonons and phonon-limited resistivity, in the DFT code (8 atoms): 734 s on 32 vCPUs (AMD EPYC).", "RPBE phonons and phonon-limited resistivity, in the DFT code (8 atoms): 562 s on 32 vCPUs (AMD EPYC).", "r²SCAN with spin–orbit coupling phonons and phonon-limited resistivity, in the DFT code, in which at least one calculation stopped for want of memory: 3,474 s on 32 vCPUs (AMD EPYC).", "r²SCAN with spin–orbit coupling phonons and phonon-limited resistivity, in the DFT code (8 atoms): 236 s on one H200."]}